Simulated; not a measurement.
{"formula": "AgGaTe2", "space_group": "I-42d", "property": "a first look at the phonon spectrum and its stability", "method": {"name": "harmonic phonons in a learned potential, starting from the crystal as relaxed in r²SCAN+rVV10", "program": "the learned potential PET-OMat", "settings": {"potential": "PET-OMat"}, "run_in": "PET-OMat", "by_quantity": ["standard entropy: PET-OMat, harmonic, on a structure that the potential relaxed and DFT didn't, at 298 K", "heat capacity: PET-OMat, harmonic, at constant volume, on a structure that the potential relaxed and DFT didn't, at 298 K", "highest phonon at Γ without LO–TO splitting: PET-OMat, harmonic, on a structure that the potential relaxed and DFT didn't"], "in_general": "The potential, and not DFT, relaxes the crystal. Force constants come from moving each atom in a supercell. A potential has no electric fields or spins, so the LO–TO splitting is missing. In PET-MAD, 14 of 217 non-magnetic crystals known at room temperature have imaginary modes, and nine in ten of the stable ones' entropies lie within 8% of measured ones (CRC Handbook; Robie and Hemingway, 1995). The potential gives the forces, and no DFT is run. Our own scripts relax the crystal, and find the force constants and frequencies at the calculated wavevectors. phonopy interpolates, and the scripts sum over its modes."}, "notes": ["Dispersion: every mode's frequency in cm⁻¹ along three lines from Γ, in the reciprocal axes of the conventional cell, up to the wave that doubles the primitive cell. A point with * is interpolated."], "values": {"has_no_imaginary_phonon_by_a_learned_potential": true, "lowest_optical_phonon_at_Γ_(negative_if_imaginary)_by_a_learned_potential_in_cm⁻¹": 29, "highest_phonon_at_Γ_without_the_LO_shift_by_a_learned_potential_in_cm⁻¹": 190, "lowest_phonon_among_the_waves_that_double_the_cell_(negative_if_imaginary)_by_a_learned_potential_in_cm⁻¹": 27, "most_imaginary_phonon_(negative_or_0_if_there_is_none)_by_a_learned_potential_in_cm⁻¹": 0, "top_of_the_phonon_spectrum_by_a_learned_potential_in_cm⁻¹": 202, "mean_phonon_frequency_by_a_learned_potential_in_cm⁻¹": 107, "ratio_of_the_lowest_phonon_gap's_upper_edge_to_its_lower_(1_if_there_is_no_gap)_by_a_learned_potential": 1.33, "zero-point_energy_by_a_learned_potential_in_meV_per_atom": 19.9, "vibrational_entropy_at_298_K_by_a_learned_potential_in_J/(K·mol_of_atoms)": 46.3, "harmonic_heat_capacity_at_298_K_by_a_learned_potential_in_J/(K·mol_of_atoms)": 24.3}, "structure": {"cell": {"a": 6.327, "c": 12.05}, "sites": [["Ag", "4a", 0, 0, 0], ["Ga", "4b", 0, 0, 0.5], ["Te", "8d", 0.2684, 0.25, 0.125]], "relaxed_in": "r²SCAN+rVV10", "starting_structure": "a measured one from the Crystallography Open Database"}, "notes_on_the_results": {"notes": ["Harmonic phonons in the learned potential PET-OMat, which learned PBE, from moving each atom in a supercell at least 18 Å across. The potential itself relaxed the crystal, to 31.73 Å³ per atom, and every value here is for that structure, which DFT didn't relax. The potential has no electric fields, so a polar insulator's LO–TO splitting is missing, and the top of its spectrum may be too low.", "Stability: no mode is imaginary at the wavevectors that were calculated, and the interpolation finds none between them, though it can miss a weak instability to a uniform strain.", "At Γ the optical modes are at 29 (×2), 49, 54, 63 (×2), 106 (×2), 114, 117, 120, 124, 125 (×2), 127, 179 (×2), 181, 187 and 190 (×2) cm⁻¹. The whole spectrum's top is 202 cm⁻¹.", "On the zone's boundary, where a wave doubles the cell, the lowest mode at each point is 27 cm⁻¹ at q = (0, 0, 1), 27 cm⁻¹ at q = (1/2, 1/2, 0) and 31 cm⁻¹ at q = (1/2, 0, 1/2). The softest has 58% of its kinetic energy on Ag and 41% on Te, and moves the atoms mostly perpendicular to c. Ag moves furthest. Here q is in the reciprocal axes of the conventional cell.", "Branches, with each element's share of their kinetic energy: 18 from 0 to 133 cm⁻¹ (56% Te, 33% Ag, 11% Ga); 6 from 178 to 202 cm⁻¹ (68% Ga, 32% Te). The gap between them is 45 cm⁻¹ wide, and the frequency of its upper edge is 1.33 times that of its lower edge.", "The mean frequency is 107 cm⁻¹. By element it is 74 for Ag, 148 for Ga and 103 for Te. At 298 K the root-mean-square displacement along one axis, averaged over all directions, is 0.178 Å for Ag, 0.129 Å for Ga and 0.130 Å for Te.", "The zero-point energy is 19.9 meV per atom, and the vibrational free energy, with it, is −64 meV per atom at 298 K, −239 at 600 K and −530 at 1000 K. At 298 K the entropy is 46.3 and the heat capacity at constant volume 24.3 J/(K·mol of atoms), which is 97% of 3R. These leave out anharmonicity, thermal expansion and any part of the electrons or spins.", "Along (ζ, 0, 0), ζ = 0: 0 (×3), 29 (×2), 49, 54, 63 (×2), 106 (×2), 114, 117, 120, 124, 125 (×2), 127, 179 (×2), 181, 187, 190 (×2); ζ = 1/4*: 20, 24, 32, 34, 39, 49, 54, 62, 62, 97, 102, 114, 114, 121, 123, 127 (×2), 128, 179, 181, 183, 185, 192, 196; ζ = 1/2: 31, 32, 33, 40, 50, 52, 57, 60, 75, 89, 97, 105, 111, 120, 125, 126, 128, 131, 178, 180, 183, 190, 191, 202; ζ = 3/4*: 29, 32, 37, 42, 44, 47, 50, 52, 82, 85, 99, 105, 115, 119, 123, 126, 128, 131, 178, 179, 188, 189, 197, 201; ζ = 1: 27 (×2), 38 (×2), 42 (×2), 48 (×2), 79 (×2), 107 (×2), 121 (×2), 123 (×2), 128 (×2), 178 (×2), 191 (×2), 200 (×2).", "Along (ζ, ζ, 0), ζ = 0: as above; ζ = 1/8*: 12, 16, 28, 32, 33, 49, 54, 61, 63, 100, 103, 115, 118, 119, 122, 126, 127, 128, 179, 180, 182, 185, 191, 194; ζ = 1/4: 23, 29, 31, 34, 47, 52, 55, 60, 64, 95, 101, 113, 115, 120, 122, 128, 128, 129, 179, 181, 184, 184, 192, 200; ζ = 3/8*: 29, 29, 32, 34, 42, 43, 52, 61, 78, 96, 103, 108, 115, 120, 124, 126, 128, 131, 180, 180, 186, 188, 192, 198; ζ = 1/2: 27 (×2), 31 (×2), 38 (×2), 56 (×2), 91 (×2), 105 (×2), 118 (×2), 123 (×2), 131 (×2), 180 (×2), 189 (×2), 192 (×2).", "Along (0, 0, ζ), ζ = 0: as above; ζ = 1/4*: 13 (×2), 20, 29 (×2), 48, 52, 61 (×2), 106 (×2), 114, 117, 117, 124 (×2), 126, 129, 179 (×2), 185, 187, 192 (×2); ζ = 1/2: 23 (×2), 30 (×2), 37, 49, 50, 56 (×2), 106, 107 (×2), 117, 119, 124 (×2), 127, 130, 179 (×2), 188, 193, 195 (×2); ζ = 3/4*: 27 (×2), 35 (×2), 41, 45, 51 (×2), 62, 95, 107 (×2), 119, 121, 123 (×2), 127, 129, 178 (×2), 188, 195, 199 (×2); ζ = 1: 27 (×2), 38 (×2), 42 (×2), 48 (×2), 79 (×2), 107 (×2), 121 (×2), 123 (×2), 128 (×2), 178 (×2), 191 (×2), 200 (×2)."]}, "run_times": {"this_calculation": ["The learned potential PET-OMat, relaxation, and finite-displacement phonons in a supercell (256 atoms, 48 displacements): 37 s on 4 vCPUs (Intel Xeon).", "phonopy, phonon spectrum and thermal properties from given force constants (8 atoms): 1 s on 4 vCPUs (AMD EPYC).", "phonopy, phonon dispersion from given force constants (8 atoms): 1 s on 4 vCPUs (AMD EPYC).", "Together these used 2.6 vCPU-minutes."]}}